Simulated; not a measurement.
{"formula": "CoIn2SnO6", "space_group": "R3", "property": "band gap", "method": {"name": "HSE06, without phonons or spin–orbit coupling, but for the values that name the coupling", "program": "dft", "known_error": "In our tests on 44 magnetic insulators of 3d metals, HSE06 missed the measured gap, mostly an edge of absorption, by 0.7 eV on average, and was usually too wide."}, "notes": ["Whether the gap is direct is judged in the zone of the magnetic cell, which is twice as large as the crystal's primitive cell and folds its bands.", "That is with the moments along c, and is only an estimate, since a magnet's band edges may be other states in the two methods.", "The remaining notes are on the crystal's structure and ground state.", "r²SCAN+U can choose the wrong magnetic order, or give one to a crystal that really has none."], "structure": {"cell": {"a": 5.403, "c": 14.303}, "sites": [["Co", "3a", 0, 0, 0], ["In", "3a", 0, 0, 0.2167], ["In", "3a", 0, 0, 0.718], ["Sn", "3a", 0, 0, 0.5067], ["O", "9b", 0.0121, 0.7124, 0.6056], ["O", "9b", 0.0205, 0.3131, 0.1075]], "relaxed_in": "r²SCAN+U (U = 2.3 eV on Co)", "starting_structure": "a calculated one from the Alexandria database"}, "values": {"band_gap_eV": 2.15, "gap_type": "direct", "least_direct_gap_eV": 2.15, "band_gap_with_spin_orbit_eV": 2.15, "sizes_of_the_largest_moments_within_atomic_spheres_μB": {"Co": 2.62}}, "ground_state": {"method": "r²SCAN+U", "program": "dft", "energy_above_hull_meV_per_atom": 26, "band_gap_eV": 1.42, "band_gap_with_spin_orbit_eV": 1.42, "magnetic_order": "antiferromagnetic"}, "notes_on_the_results": {"notes": ["Spin–orbit coupling doesn't change the gap in r²SCAN+U on this structure, and so is taken not to change HSE06's."]}, "run_times": {"this_property": ["HSE06 single point with band energies (20 atoms, 36 k-points, bands at 1 k-point, spin-polarised): 4.4 min on 16 vCPUs (AMD EPYC)."]}}